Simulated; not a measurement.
{"formula": "Mo3.75V1.25Si3", "space_group": "I4/mcm", "property": "random alloy", "of": {"alloy": "(Mo1-xVx)5Si3", "x": 0.25}, "method": {"name": "r²SCAN on a special quasirandom cell of 64 atoms, at 0 K and without the entropy of mixing", "program": "The DFT code, and icet 4.0 for the arrangement", "known_error": "We have no test on such alloys, and in our tests on eight alloys of two metals, the mixing energy missed the measured or fitted one by 17 meV per atom on average, and by 48 in Cu–Au."}, "notes": ["Neither end member was found to have moments, and the cell was calculated without spin.", "V is spread evenly over 2 kinds of site, though real atoms may prefer one.", "The formation energy is relative to bcc V, bcc Mo and diamond Si."], "structure": {"cell": {"a": 9.567, "c": 4.856}, "sites": [[{"Mo": 0.75, "V": 0.25}, "4b", 0, 0.5, 0.25], [{"Mo": 0.75, "V": 0.25}, "16k", 0.0767, 0.2244, 0], ["Si", "4a", 0, 0, 0.25], ["Si", "8h", 0.1667, 0.6667, 0]], "relaxed_in": "r²SCAN", "starting_structure": "one between the relaxed Mo5Si3 and V5Si3, both begun in the structure of Mo5Si3, which is a measured one from the Crystallography Open Database"}, "values": {"mixing_energy_meV_per_atom": -15.4, "interaction_parameter_eV_per_shared_site": -0.132, "formation_energy_eV_per_atom": -0.47, "density_g_per_cm3": 7.59, "volume_Å3_per_atom": 13.89, "volume_above_vegards_law_percent": 0.2}, "ground_state": {"method": "r²SCAN", "program": "dft", "energy_above_hull_meV_per_atom": 16}, "notes_on_the_results": {"notes": ["Among measured and predicted phases the hull is of VMo4Si3 (I4/mcm) and V5Mo5Si6 (Amm2), and lies 31 meV per atom below the end members in this structure, from which the mixing energy is taken.", "The mixing energy takes the end members on the cell's own k-points, and would be −15.4 meV per atom with them on their usual meshes. In our tests on small cells of metals, the k-points left errors of up to 4 meV per atom in the mixing energy.", "The structure is the supercell's average, in Mo5Si3's symmetry, and the atoms lie up to 0.09 Å from its sites. A learned potential took the relaxation's first steps, and DFT finished it."]}, "run_times": {"this_property": ["The learned potential PET-MAD, first guess at the structure, which DFT may not use (16 atoms): 11 s on 4 vCPUs (AMD EPYC).", "r²SCAN single point, 8 runs: from 7 s (16 atoms, 160 k-points, light settings) to 32 s (32 atoms, 80 k-points, spin-polarised, light settings) on 4 vCPUs, summing to 2.6 min.", "r²SCAN single point, 3 runs (spin-polarised, light settings): from 5 s (16 atoms, 160 k-points) to 11 s (32 atoms, 80 k-points) on 16 vCPUs (AMD EPYC), summing to 24 s.", "r²SCAN relaxation, 2 runs (16 atoms): 15 s (160 k-points, 5 steps) and 19 s (375 k-points, 4 steps) on 4 vCPUs (AMD EPYC 9R45).", "r²SCAN single point with band energies (16 atoms, 192 k-points, bands at 129 k-points): 23 s on 4 vCPUs (AMD EPYC 9R45).", "The learned potential PET-OMat, first guess at the structure, which DFT may not use (16 atoms): 10 s on 4 vCPUs (Intel Xeon).", "r²SCAN single point, 6 runs (16 atoms): from 9 s (160 k-points, light settings) to 30 s (160 k-points, spin-polarised, light settings) on 4 vCPUs (Intel Xeon), summing to 1.9 min.", "r²SCAN single point, 13 runs: from 5 s (16 atoms, 160 k-points, spin-polarised, light settings) to 3.3 min (64 atoms, 120 k-points) on 16 vCPUs, summing to 6.6 min.", "r²SCAN relaxation, 2 runs: 7 s (16 atoms, 180 k-points, 6 steps) and 4.3 min (64 atoms, 48 k-points, 5 steps) on 16 vCPUs.", "r²SCAN single point with band energies (16 atoms, 320 k-points, bands at 129 k-points): 15 s on 16 vCPUs (Intel Xeon).", "The learned potential PET-MAD, relaxations of the shaken end members, with the choice of their supercell (64 atoms): 23 s on 4 vCPUs (Intel Xeon).", "icet and the learned potential PET-MAD, search for a special quasirandom structure, and its relaxation to start DFT from (64 atoms): 26 s on 4 vCPUs (Intel Xeon).", "Together these used 3.5 vCPU-hours.", "Its runs, timed or not, include those on its pure end members."]}}